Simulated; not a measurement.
{"series": "HfO2 with 2n Mo on cation sites and n cation vacancies, in a cell of 32 formula units, stress-free", "what_changes": "the number n", "about": "These values are gathered from the members' own records, and the series may have further members that aren't given here. A pair of members is compared in the methods that have both. The methods disagree on it if two put it in opposite orders, each by more than any stated margin, and it's otherwise too close to tell if one is within that margin. Signs are counted likewise. A percentage is null where the mean size is within the margin. Agreement between methods doesn't show that they're right.", "quantities": [{"quantity": "the monoclinic (P2₁/c) phase's energy over the polar phase's, in meV per formula unit", "methods_and_checks": ["DFT, from structures that the learned potential PET-MAD proposed. Each semilocal functional has its own relaxations, and any other method is a single point on those of r²SCAN+rVV10. The nearest checks against measurements follow, for r²SCAN+rVV10. The tetragonal phase's energy over the monoclinic's at 0 K, against the heats of that change in hot HfO2 and ZrO2: 28% too high on 2 values (mark 30%); the change is 98% off. This missed our marks. Whether the dopants with which one lab found a high remanent polarisation (Y, La, Sr, Ba, Nd, Sm and Er) favour polar over monoclinic HfO2, at 6.25%, more than those with a low one (Al, Ga, In, Mg, Co and Ni): 42 of 42 pairs go the right way. This met our marks. The order within either group wasn't tested. Which way HfO2's phases move with more Y, Sr, Ba, Mg or Ce, against experiment: 5 of 6 go the right way. This met our marks. The wrong one is Mg's."], "members": [{"member": "n = 0 (Hf32O64)", "r²SCAN+rVV10": -44.2, "r²SCAN": -61.7, "PBEsol": -60.8, "LDA": -49.6, "HSE06": -69.3, "RPA@r²SCAN": -45.1}, {"member": "n = 1 (Hf29Mo2O64)", "r²SCAN+rVV10": -47.4, "r²SCAN": -62.6, "PBEsol": -62.5, "LDA": -51.8, "HSE06": -71.1}, {"member": "n = 2 (Hf26Mo4O64)", "r²SCAN+rVV10": -46.7, "r²SCAN": -58.4, "PBEsol": -58.6, "LDA": -50.9, "HSE06": -66.0}], "agreement": {"margin": 2.0, "all methods": {"on_each_member's_sign": {"agree": 3, "disagree": 0}, "on_each_pair's_order": {"agree": 0, "disagree": 1, "too_close_to_tell": 2}}, "r²SCAN against r²SCAN+rVV10": {"on_each_member's_sign": {"agree": 3, "disagree": 0}, "on_each_pair's_order": {"agree": 0, "disagree": 1, "too_close_to_tell": 2}, "mean_difference": -14.8, "mean_absolute_difference_as_percent_of_the_mean_size": 32.1, "mean_absolute_difference_in_changes_between_members_as_percent_of_their_mean_size": 181.3}, "PBEsol against r²SCAN+rVV10": {"on_each_member's_sign": {"agree": 3, "disagree": 0}, "on_each_pair's_order": {"agree": 0, "disagree": 1, "too_close_to_tell": 2}, "mean_difference": -14.5, "mean_absolute_difference_as_percent_of_the_mean_size": 31.5, "mean_absolute_difference_in_changes_between_members_as_percent_of_their_mean_size": 146.9}, "LDA against r²SCAN+rVV10": {"on_each_member's_sign": {"agree": 3, "disagree": 0}, "on_each_pair's_order": {"agree": 1, "disagree": 0, "too_close_to_tell": 2}, "mean_difference": -4.67, "mean_absolute_difference_as_percent_of_the_mean_size": 10.1, "mean_absolute_difference_in_changes_between_members_as_percent_of_their_mean_size": 37.5}, "HSE06 against r²SCAN+rVV10": {"on_each_member's_sign": {"agree": 3, "disagree": 0}, "on_each_pair's_order": {"agree": 0, "disagree": 1, "too_close_to_tell": 2}, "mean_difference": -22.7, "mean_absolute_difference_as_percent_of_the_mean_size": 49.2, "mean_absolute_difference_in_changes_between_members_as_percent_of_their_mean_size": 181.3}}}, {"quantity": "the tetragonal (P4₂/nmc) phase's energy over the polar phase's, in meV per formula unit", "methods_and_checks": ["DFT, from structures that the learned potential PET-MAD proposed. Each semilocal functional has its own relaxations, and any other method is a single point on those of r²SCAN+rVV10. The nearest checks against measurements follow, for r²SCAN+rVV10. The tetragonal phase's energy over the monoclinic's at 0 K, against the heats of that change in hot HfO2 and ZrO2: 28% too high on 2 values (mark 30%); the change is 98% off. This missed our marks. Whether the dopants with which one lab found a high remanent polarisation (Y, La, Sr, Ba, Nd, Sm and Er) favour polar over monoclinic HfO2, at 6.25%, more than those with a low one (Al, Ga, In, Mg, Co and Ni): 42 of 42 pairs go the right way. This met our marks. The order within either group wasn't tested. Which way HfO2's phases move with more Y, Sr, Ba, Mg or Ce, against experiment: 5 of 6 go the right way. This met our marks. The wrong one is Mg's."], "members": [{"member": "n = 0 (Hf32O64)", "r²SCAN+rVV10": 81.3, "r²SCAN": 82.7, "PBEsol": 75.3, "LDA": 68.3, "HSE06": 77.2, "RPA@r²SCAN": 74.4}, {"member": "n = 1 (Hf29Mo2O64)", "note": "Its own record lists a doubt. The cell that is listed as tetragonal is so only on average. It has distorted with the cell's own period, and only 48% of the Hf and Zr that could have eight bonds keep them. An undistorted tetragonal phase would lie higher.", "r²SCAN+rVV10": 28.7, "r²SCAN": 24.5, "PBEsol": 25.9, "LDA": 28.6, "HSE06": 12.8}, {"member": "n = 2 (Hf26Mo4O64)", "note": "Its own record lists a doubt. The cell that is listed as tetragonal is so only on average. It has distorted with the cell's own period, and only 50% of the Hf and Zr that could have eight bonds keep them. An undistorted tetragonal phase would lie higher.", "r²SCAN+rVV10": 1.2, "r²SCAN": 0.2, "PBEsol": -1.9, "LDA": -5.9, "HSE06": -7.3}], "agreement": {"margin": 2.0, "all methods": {"on_each_member's_sign": {"agree": 2, "disagree": 0, "too_close_to_tell": 1}, "on_each_pair's_order": {"agree": 3, "disagree": 0}}, "r²SCAN against r²SCAN+rVV10": {"on_each_member's_sign": {"agree": 2, "disagree": 0, "too_close_to_tell": 1}, "on_each_pair's_order": {"agree": 3, "disagree": 0}, "mean_difference": -1.27, "mean_absolute_difference_as_percent_of_the_mean_size": 5.9, "mean_absolute_difference_in_changes_between_members_as_percent_of_their_mean_size": 7.0}, "PBEsol against r²SCAN+rVV10": {"on_each_member's_sign": {"agree": 2, "disagree": 0, "too_close_to_tell": 1}, "on_each_pair's_order": {"agree": 3, "disagree": 0}, "mean_difference": -3.97, "mean_absolute_difference_as_percent_of_the_mean_size": 10.7, "mean_absolute_difference_in_changes_between_members_as_percent_of_their_mean_size": 4.0}, "LDA against r²SCAN+rVV10": {"on_each_member's_sign": {"agree": 2, "disagree": 0, "too_close_to_tell": 1}, "on_each_pair's_order": {"agree": 3, "disagree": 0}, "mean_difference": -6.73, "mean_absolute_difference_as_percent_of_the_mean_size": 18.2, "mean_absolute_difference_in_changes_between_members_as_percent_of_their_mean_size": 16.1}, "HSE06 against r²SCAN+rVV10": {"on_each_member's_sign": {"agree": 2, "disagree": 0, "too_close_to_tell": 1}, "on_each_pair's_order": {"agree": 3, "disagree": 0}, "mean_difference": -9.5, "mean_absolute_difference_as_percent_of_the_mean_size": 25.6, "mean_absolute_difference_in_changes_between_members_as_percent_of_their_mean_size": 14.7}}}, {"quantity": "the polar phase's gap, in eV", "methods_and_checks": ["DFT, from structures that the learned potential PET-MAD proposed. Each semilocal functional has its own relaxations, and any other method is a single point on those of r²SCAN+rVV10. The gap counts a defect's level. The nearest checks against measurements follow. The HSE06 gap, against a film of Hf0.5Zr0.5O2: 6% too high on 1 value (mark 10%). This met our marks."], "members": [{"member": "n = 0 (Hf32O64)", "r²SCAN+rVV10": 4.98, "r²SCAN": 4.98, "PBEsol": 4.38, "LDA": 4.37, "HSE06": 6.14, "G₀W₀@r²SCAN": 6.47}, {"member": "n = 1 (Hf29Mo2O64)", "r²SCAN+rVV10": 2.04, "r²SCAN": 2.04, "PBEsol": 1.78, "LDA": 1.77, "HSE06": 3.04}, {"member": "n = 2 (Hf26Mo4O64)", "r²SCAN+rVV10": 2.47, "r²SCAN": 2.5, "PBEsol": 2.18, "LDA": 2.09, "HSE06": 3.48}], "agreement": {"margin": 0.03, "all methods": {"on_each_member's_sign": {"agree": 3, "disagree": 0}, "on_each_pair's_order": {"agree": 3, "disagree": 0}}, "r²SCAN against r²SCAN+rVV10": {"on_each_member's_sign": {"agree": 3, "disagree": 0}, "on_each_pair's_order": {"agree": 3, "disagree": 0}, "mean_difference": 0.01, "mean_absolute_difference_as_percent_of_the_mean_size": 0.3, "mean_absolute_difference_in_changes_between_members_as_percent_of_their_mean_size": 1.0}, "PBEsol against r²SCAN+rVV10": {"on_each_member's_sign": {"agree": 3, "disagree": 0}, "on_each_pair's_order": {"agree": 3, "disagree": 0}, "mean_difference": -0.383, "mean_absolute_difference_as_percent_of_the_mean_size": 12.1, "mean_absolute_difference_in_changes_between_members_as_percent_of_their_mean_size": 11.6}, "LDA against r²SCAN+rVV10": {"on_each_member's_sign": {"agree": 3, "disagree": 0}, "on_each_pair's_order": {"agree": 3, "disagree": 0}, "mean_difference": -0.42, "mean_absolute_difference_as_percent_of_the_mean_size": 13.3, "mean_absolute_difference_in_changes_between_members_as_percent_of_their_mean_size": 11.6}, "HSE06 against r²SCAN+rVV10": {"on_each_member's_sign": {"agree": 3, "disagree": 0}, "on_each_pair's_order": {"agree": 3, "disagree": 0}, "mean_difference": 1.06, "mean_absolute_difference_as_percent_of_the_mean_size": 33.4, "mean_absolute_difference_in_changes_between_members_as_percent_of_their_mean_size": 5.4}}}, {"quantity": "the barrier to uniform reversal by the tetragonal structure, in meV per formula unit", "methods_and_checks": ["DFT, from structures that the learned potential PET-MAD proposed. Each semilocal functional has its own relaxations, and any other method is a single point on those of r²SCAN+rVV10. A barrier is its top over the starting state, so it leaves out the larger climb from any lower structure on the way. Barriers have no measured values. The nearest checks against measurements follow, for r²SCAN+rVV10. The steepest slope of a uniform reversal's energy against its polarisation, on the route where it's least, against the coercive fields along c of (111) HfO2 films with Ce, Y or Zr: 7.7 times as large on 5 values (mark 50%). This missed our marks. Films switch by nuclei and moving walls."], "members": [{"member": "n = 0 (Hf32O64)", "r²SCAN+rVV10": 85.6, "r²SCAN": 84.6, "PBEsol": 79.8, "LDA": 78.9, "HSE06": 80.2, "RPA@r²SCAN": 83.9}, {"member": "n = 1 (Hf29Mo2O64)", "r²SCAN+rVV10": 64.5, "r²SCAN": 55.5, "PBEsol": 61.2, "LDA": 72.8, "HSE06": 48.3}, {"member": "n = 2 (Hf26Mo4O64)", "r²SCAN+rVV10": 86.9, "r²SCAN": 79.2, "PBEsol": 82.7, "LDA": 71.6, "HSE06": 82.9}], "agreement": {"margin": 2.0, "all methods": {"on_each_member's_sign": {"agree": 3, "disagree": 0}, "on_each_pair's_order": {"agree": 1, "disagree": 1, "too_close_to_tell": 1}}, "r²SCAN against r²SCAN+rVV10": {"on_each_member's_sign": {"agree": 3, "disagree": 0}, "on_each_pair's_order": {"agree": 2, "disagree": 0, "too_close_to_tell": 1}, "mean_difference": -5.9, "mean_absolute_difference_as_percent_of_the_mean_size": 7.5, "mean_absolute_difference_in_changes_between_members_as_percent_of_their_mean_size": 35.7}, "PBEsol against r²SCAN+rVV10": {"on_each_member's_sign": {"agree": 3, "disagree": 0}, "on_each_pair's_order": {"agree": 2, "disagree": 0, "too_close_to_tell": 1}, "mean_difference": -4.43, "mean_absolute_difference_as_percent_of_the_mean_size": 5.6, "mean_absolute_difference_in_changes_between_members_as_percent_of_their_mean_size": 11.2}, "LDA against r²SCAN+rVV10": {"on_each_member's_sign": {"agree": 3, "disagree": 0}, "on_each_pair's_order": {"agree": 1, "disagree": 0, "too_close_to_tell": 2}, "mean_difference": -4.57, "mean_absolute_difference_as_percent_of_the_mean_size": 12.8, "mean_absolute_difference_in_changes_between_members_as_percent_of_their_mean_size": 105.4}, "HSE06 against r²SCAN+rVV10": {"on_each_member's_sign": {"agree": 3, "disagree": 0}, "on_each_pair's_order": {"agree": 2, "disagree": 0, "too_close_to_tell": 1}, "mean_difference": -8.53, "mean_absolute_difference_as_percent_of_the_mean_size": 10.8, "mean_absolute_difference_in_changes_between_members_as_percent_of_their_mean_size": 54.5}}}, {"quantity": "the barrier to uniform reversal across the cation planes, in meV per formula unit", "methods_and_checks": ["DFT, from structures that the learned potential PET-MAD proposed. Each semilocal functional has its own relaxations, and any other method is a single point on those of r²SCAN+rVV10. A barrier is its top over the starting state, so it leaves out the larger climb from any lower structure on the way. Barriers have no measured values. The nearest checks against measurements follow, for r²SCAN+rVV10. The steepest slope of a uniform reversal's energy against its polarisation, on the route where it's least, against the coercive fields along c of (111) HfO2 films with Ce, Y or Zr: 7.7 times as large on 5 values (mark 50%). This missed our marks. Films switch by nuclei and moving walls."], "members": [{"member": "n = 0 (Hf32O64)", "r²SCAN+rVV10": 167.7, "r²SCAN": 182.0, "PBEsol": 170.5, "LDA": 166.2, "HSE06": 200.1, "RPA@r²SCAN": 180.2}, {"member": "n = 1 (Hf29Mo2O64)", "r²SCAN+rVV10": 154.0, "r²SCAN": 166.5, "PBEsol": 153.2, "LDA": 150.0, "HSE06": 179.0}, {"member": "n = 2 (Hf26Mo4O64)", "note": "Its own record lists a doubt. In r²SCAN, the reversed state of the route across the cation planes relaxed to a structure nearer to the Pbcn phase.", "r²SCAN+rVV10": 130.4, "PBEsol": 129.3, "LDA": 126.3, "HSE06": 156.1}], "agreement": {"margin": 2.0, "all methods": {"on_each_member's_sign": {"agree": 3, "disagree": 0}, "on_each_pair's_order": {"agree": 3, "disagree": 0}}, "PBEsol against r²SCAN+rVV10": {"on_each_member's_sign": {"agree": 3, "disagree": 0}, "on_each_pair's_order": {"agree": 3, "disagree": 0}, "mean_difference": 0.3, "mean_absolute_difference_as_percent_of_the_mean_size": 1.0, "mean_absolute_difference_in_changes_between_members_as_percent_of_their_mean_size": 10.5}, "LDA against r²SCAN+rVV10": {"on_each_member's_sign": {"agree": 3, "disagree": 0}, "on_each_pair's_order": {"agree": 3, "disagree": 0}, "mean_difference": -3.2, "mean_absolute_difference_as_percent_of_the_mean_size": 2.1, "mean_absolute_difference_in_changes_between_members_as_percent_of_their_mean_size": 7.0}, "HSE06 against r²SCAN+rVV10": {"on_each_member's_sign": {"agree": 3, "disagree": 0}, "on_each_pair's_order": {"agree": 3, "disagree": 0}, "mean_difference": 27.7, "mean_absolute_difference_as_percent_of_the_mean_size": 18.4, "mean_absolute_difference_in_changes_between_members_as_percent_of_their_mean_size": 19.8}, "r²SCAN against r²SCAN+rVV10": {"on_each_member's_sign": {"agree": 2, "disagree": 0}, "on_each_pair's_order": {"agree": 1, "disagree": 0}, "mean_difference": 13.4, "mean_absolute_difference_as_percent_of_the_mean_size": 8.3, "mean_absolute_difference_in_changes_between_members_as_percent_of_their_mean_size": 13.1}}}, {"quantity": "the barrier on the lowest free path found, in meV per formula unit", "methods_and_checks": ["DFT, from structures that the learned potential PET-MAD proposed. Each semilocal functional has its own relaxations, and any other method is a single point on those of r²SCAN+rVV10. A barrier is its top over the starting state, so it leaves out the larger climb from any lower structure on the way. On a free path the rows of atoms needn't reverse in step, so its barrier depends on the cell's size. The main method is r²SCAN+rVV10. The other methods have only the saddle that is highest in the main one. Barriers have no measured values. The nearest checks against measurements follow, for r²SCAN+rVV10. The steepest slope of a uniform reversal's energy against its polarisation, on the route where it's least, against the coercive fields along c of (111) HfO2 films with Ce, Y or Zr: 7.7 times as large on 5 values (mark 50%). This missed our marks. Films switch by nuclei and moving walls."], "members": [{"member": "n = 0 (Hf32O64)", "r²SCAN+rVV10": 60.9, "r²SCAN": 65.4, "PBEsol": 60.0, "LDA": 59.7}, {"member": "n = 1 (Hf29Mo2O64)", "note": "Its own record lists a doubt. The free path's top lies at 0.78 eV a cell in PET-MAD and 1.52 in r²SCAN+rVV10, where an atom has moved 0.36 Å from the path. So the search is a poor guide here, and it wasn't tested that this saddle still joins the two states.", "r²SCAN+rVV10": 47.3, "r²SCAN": 42.7, "PBEsol": 42.7, "LDA": 43.8, "HSE06": 34.0}, {"member": "n = 2 (Hf26Mo4O64)", "note": "Its own record lists a doubt. In PET-MAD the free path passes through a structure 31 meV per formula unit below both polar states. The barrier that is given counts from the start, and the climb out of that structure is larger. The structure found as the free path's top lies no higher than an end of its path in HSE06 (-6.7 meV per formula unit), so it's no top there, and isn't given as a barrier. The free path's top lies at -0.03 eV a cell in PET-MAD and 0.75 in r²SCAN+rVV10, where an atom has moved 0.37 Å from the path. So the search is a poor guide here, and it wasn't tested that this saddle still joins the two states.", "r²SCAN+rVV10": 23.5, "r²SCAN": 8.8, "PBEsol": 22.7, "LDA": 53.8}]}, {"quantity": "the polarisation that reverses by the tetragonal structure, in μC/cm²", "methods_and_checks": ["DFT, from structures that the learned potential PET-MAD proposed. Each semilocal functional has its own relaxations, and any other method is a single point on those of r²SCAN+rVV10. The nearest checks against measurements follow, for r²SCAN+rVV10. The polarisation by the tetragonal route, against spontaneous ones inferred from Y-doped HfO2 films: 12% off on 3 values (mark 20%). This met our marks. That polarisation, against √3 times the remanent one of (111) HfO2 films with Ce, Y or Zr: 2.1 times as large on 5 values (mark 20%); the changes are 46% off; 2 of 2 go the right way. This missed our marks. A remanent value counts only the part of a film that is polar and switches."], "members": [{"member": "n = 0 (Hf32O64)", "r²SCAN+rVV10": 53.9, "r²SCAN": 52.2, "PBEsol": 54.4, "LDA": 56.9}, {"member": "n = 1 (Hf29Mo2O64)", "r²SCAN+rVV10": 54.0, "r²SCAN": 50.9, "PBEsol": 54.4, "LDA": 57.5}, {"member": "n = 2 (Hf26Mo4O64)", "r²SCAN+rVV10": 41.5, "r²SCAN": 37.2, "PBEsol": 41.3, "LDA": 46.5}], "agreement": {"margin": 0.3, "all methods": {"on_each_member's_sign": {"agree": 3, "disagree": 0}, "on_each_pair's_order": {"agree": 2, "disagree": 1}}, "r²SCAN against r²SCAN+rVV10": {"on_each_member's_sign": {"agree": 3, "disagree": 0}, "on_each_pair's_order": {"agree": 2, "disagree": 0, "too_close_to_tell": 1}, "mean_difference": -3.03, "mean_absolute_difference_as_percent_of_the_mean_size": 6.1, "mean_absolute_difference_in_changes_between_members_as_percent_of_their_mean_size": 20.8}, "PBEsol against r²SCAN+rVV10": {"on_each_member's_sign": {"agree": 3, "disagree": 0}, "on_each_pair's_order": {"agree": 2, "disagree": 0, "too_close_to_tell": 1}, "mean_difference": 0.233, "mean_absolute_difference_as_percent_of_the_mean_size": 0.7, "mean_absolute_difference_in_changes_between_members_as_percent_of_their_mean_size": 5.6}, "LDA against r²SCAN+rVV10": {"on_each_member's_sign": {"agree": 3, "disagree": 0}, "on_each_pair's_order": {"agree": 2, "disagree": 0, "too_close_to_tell": 1}, "mean_difference": 3.83, "mean_absolute_difference_as_percent_of_the_mean_size": 7.7, "mean_absolute_difference_in_changes_between_members_as_percent_of_their_mean_size": 16.0}}}, {"quantity": "the polarisation that reverses across the cation planes, in μC/cm²", "methods_and_checks": ["DFT, from structures that the learned potential PET-MAD proposed. Each semilocal functional has its own relaxations, and any other method is a single point on those of r²SCAN+rVV10. The nearest checks against measurements follow, for r²SCAN+rVV10. The polarisation by the tetragonal route, against spontaneous ones inferred from Y-doped HfO2 films: 12% off on 3 values (mark 20%). This met our marks. That polarisation, against √3 times the remanent one of (111) HfO2 films with Ce, Y or Zr: 2.1 times as large on 5 values (mark 20%); the changes are 46% off; 2 of 2 go the right way. This missed our marks. A remanent value counts only the part of a film that is polar and switches."], "members": [{"member": "n = 0 (Hf32O64)", "r²SCAN+rVV10": 68.2, "r²SCAN": 69.3, "PBEsol": 67.7, "LDA": 67.4}, {"member": "n = 1 (Hf29Mo2O64)", "r²SCAN+rVV10": 68.5, "r²SCAN": 70.7, "PBEsol": 68.2, "LDA": 67.3}, {"member": "n = 2 (Hf26Mo4O64)", "note": "Its own record lists a doubt. In r²SCAN, the reversed state of the route across the cation planes relaxed to a structure nearer to the Pbcn phase.", "r²SCAN+rVV10": 78.9, "PBEsol": 79.2, "LDA": 72.7}], "agreement": {"margin": 0.3, "all methods": {"on_each_member's_sign": {"agree": 3, "disagree": 0}, "on_each_pair's_order": {"agree": 2, "disagree": 0, "too_close_to_tell": 1}}, "PBEsol against r²SCAN+rVV10": {"on_each_member's_sign": {"agree": 3, "disagree": 0}, "on_each_pair's_order": {"agree": 2, "disagree": 0, "too_close_to_tell": 1}, "mean_difference": -0.167, "mean_absolute_difference_as_percent_of_the_mean_size": 0.5, "mean_absolute_difference_in_changes_between_members_as_percent_of_their_mean_size": 7.5}, "LDA against r²SCAN+rVV10": {"on_each_member's_sign": {"agree": 3, "disagree": 0}, "on_each_pair's_order": {"agree": 2, "disagree": 0, "too_close_to_tell": 1}, "mean_difference": -2.73, "mean_absolute_difference_as_percent_of_the_mean_size": 3.8, "mean_absolute_difference_in_changes_between_members_as_percent_of_their_mean_size": 50.5}, "r²SCAN against r²SCAN+rVV10": {"on_each_member's_sign": {"agree": 2, "disagree": 0}, "on_each_pair's_order": {"agree": 0, "disagree": 0, "too_close_to_tell": 1}, "mean_difference": 1.65, "mean_absolute_difference_as_percent_of_the_mean_size": 2.4, "mean_absolute_difference_in_changes_between_members_as_percent_of_their_mean_size": null}}}]}